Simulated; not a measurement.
{"formula": "Ni8AlSi2", "space_group": "Immm", "property": "optical response and colour of a metal", "method": {"name": "r²SCAN", "program": "dft", "known_error": "In our tests on 21 metals, its reflectance near 633 nm missed the measured one by 4 percentage points in the median, but by 19 to 28 in copper, TiN and AuAl₂, and in an earlier test by 38 in VN."}, "notes": ["The spectrum is that of independent particles, without local fields or spin–orbit coupling. The free electrons' damping isn't calculated, but taken as 0.1 eV. The transitions between bands are smeared by 0.1 eV, and their lifetimes, which would smooth peaks and dips, are left out.", "A reflectance is a flat surface's at normal incidence, and the colour is that of its mirror reflection in daylight. They and ε are means over polarisations. The film is free-standing and has that mean ε, and the sunlight is AM1.5G. The sphere is far smaller than the wavelength, and a value for a range is a mean over photon energy.", "The lowest plasmon is taken as the first energy at which ε₁ rises through zero with an ε₂ under 2, or under 5 if that zero is sharp. The strongest peak of energy loss can lie far higher. Over 8 eV ε₁ often grazes zero, so the plasmon can be many eV wide, and another zero could have counted. Its energy hasn't been tested against measurement."], "values": {"unscreened_plasma_energy_of_free_electrons_eV": 3.68, "least_unscreened_plasma_energy_over_polarisations_eV": 3.07, "polarisation_of_plasmon_and_onset": "along b", "lowest_plasmon_eV": 18.86, "interband_onset_eV": null, "reflectance_percent": {"450 nm": 51, "550 nm": 64, "633 nm": 67, "650 nm": 68}, "permittivity_at_633_nm": {"ε1": -12, "ε2": 19}, "interband_ε2": {"0.5 eV": 70, "0.75 eV": 57, "1 eV": 52, "1.25 eV": 41, "1.5 eV": 34, "2 eV": 18, "3 eV": 8.1, "5 eV": 7.4}, "plasmonic_quality_−ε1/ε2_at_633_nm": 0.63, "colour_CIELAB": {"L*": 84, "a*": -2, "b*": 12, "C*": 12}, "sunlight_absorbed_by_an_opaque_piece_percent": 35, "daylight_through_a_10_nm_film_percent": 28, "width_of_hyperbolic_range_eV": 0.0, "absorption_of_a_small_sphere_in_water_um2_per_um3": {"400 to 700 nm": 23, "700 to 1350 nm": 3.8}, "mean_interband_ε2_from_800_to_2500_nm": 50}, "structure": {"cell": {"a": 3.645, "b": 6.216, "c": 10.685}, "sites": [["Ni", "4g", 0, 0.3007, 0], ["Ni", "4i", 0, 0, 0.1499], ["Ni", "8l", 0, 0.2211, 0.337], ["Al", "2b", 0, 0.5, 0.5], ["Si", "4j", 0.5, 0, 0.3117]], "relaxed_in": "r²SCAN", "starting_structure": "a calculated one from the Alexandria database"}, "ground_state": {"method": "r²SCAN", "program": "dft", "energy_above_hull_meV_per_atom": 35, "magnetic_order": "none"}, "notes_on_the_results": {"notes": ["The free electrons' plasma energy is 3.68 eV (3.2 along a, 4.6 along b and 3.1 along c). The plasmon is given for light polarised along b, where the crystal conducts best. That polarisation's ε₁ first rises through zero at 3.28 eV, but with an ε₂ of 7.5 that is too damped to count as a plasmon. The lowest zero that is sharp, or has little loss, is the plasmon at 18.86 eV.", "For light polarised along b, the ε₂ of the transitions between bands is already over 1 at 0.3 eV, the lowest energy that is looked at, so no onset is given. A clear window, in which it stays under 1 just above the plasmon, is looked for only where the plasmon lies under 5 eV.", "At 633 nm, depending on the polarisation, it reflects 65% along a, 68% along b and 68% along c, a contrast of 4 points by the unrounded values.", "The absorption of a small sphere of it in water has no strong, clear peak between 0.5 and 5 eV, but rises to 51 μm² per μm³ by 5 eV. The sphere's plasmon needs ε₁ near −3.5 and a small ε₂.", "From 6.47 eV to 7.08 eV, ε₁ is negative for one polarisation and positive for another, and that is the widest of several such stretches. But to count as hyperbolic it has to be larger in size than ε₂ in both, and no such range is 0.05 eV wide. Within that stretch it comes nearest at 6.69 eV, where ε is 0.31 + 5.8i along a, −0.57 + 6.7i along b and 0.49 + 5.9i along c."]}, "run_times": {"this_property": ["r²SCAN single point with independent-particle optics (11 atoms, 480 k-points, 81 empty bands, k·p interpolation between the k-points): 24 min on 4 vCPUs (AMD EPYC)."]}}